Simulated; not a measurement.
{"formula": "NaCuMnSe3", "space_group": "P2_1/m", "property": "magnetic ground state among collinear orders", "method": {"name": "r²SCAN", "program": "dft", "known_error": "On metals of V to Ni other than oxides and halides in our tests, it told rightly whether a magnet has a net moment or is an antiferromagnet in 82 of 96, made strong magnets' net moments 14% too large on average, and gave moments to 13 of 22 that have no magnetic order. Its competing phases and elements may have used any of our builds. Put on one zero, their energies agreed within 0.13 meV per atom in nine of ten, but about one magnetic run in fifty ended in another state."}, "notes": ["The moments are spins alone, and a site's is that within a sphere whose radius is about 0.4 of its atom's shortest bond.", "A label such as Se1 counts that element's sites, in the structure's order.", "The polarisation is averaged over about 0.1 eV.", "Moments that are too large can reverse the polarisation's sign, as they do in iron.", "In our tests r²SCAN made most magnetic metals' net moments too large, a few by over half. A weak moment can be several times too large, and even a large one may not be real.", "Without a U, r²SCAN can turn an insulating sulfide or selenide with moments into a metal, as r²SCAN did GaV₄S₈ in our tests, though most such metals had no gap in HSE06 either."], "caution": "Some of these results are doubtful; see the notes after them.", "structure": {"cell": {"a": 7.982, "b": 3.743, "c": 8.718, "beta": 106.27}, "sites": [["Na", "2e", 0.2061, 0.25, 0.2531], ["Cu", "2e", 0.0741, 0.25, 0.593], ["Mn", "2e", 0.6767, 0.25, 0.1523], ["Se", "2e", 0.1174, 0.25, 0.8781], ["Se", "2e", 0.5445, 0.25, 0.8523], ["Se", "2e", 0.7558, 0.25, 0.4566]], "relaxed_in": "r²SCAN", "starting_structure": "a calculated one from the Alexandria database"}, "values": {"magnetic_order": "ferromagnetic", "kind_of_order_is_decided_in_this_method": true, "net_moment_μB_per_formula_unit": 3.18, "magnetisation_T": 0.3, "site_moments_μB": {"Cu": -0.07, "Mn": 3.6, "Se1": -0.12, "Se2": -0.18, "Se3": -0.07}, "spin_polarisation_at_fermi_level_percent": 71, "list_of_orders": [{"order": "parallel spins", "energy_meV_per_magnetic_atom": 0}, {"order": "spins opposed in none of the Mn–Mn pairs at 3.74 Å, none at 3.78 Å, none at 6.70 Å and all at 7.02 Å", "energy_meV_per_magnetic_atom": 10.7}, {"order": "spins opposed in none of the Mn–Mn pairs at 3.74 Å, half at 3.78 Å, none at 6.70 Å and all at 7.02 Å", "energy_meV_per_magnetic_atom": 16.7}, {"order": "spins opposed in none of the Mn–Mn pairs at 3.74 Å, all at 3.78 Å, none at 6.70 Å and all at 7.02 Å", "energy_meV_per_magnetic_atom": 28}, {"order": "spins opposed in all of the Mn–Mn pairs at 3.74 Å, half at 3.78 Å, half at 6.70 Å and half at 7.02 Å", "energy_meV_per_magnetic_atom": 59}]}, "ground_state": {"method": "r²SCAN", "program": "dft", "energy_above_hull_meV_per_atom": 18}, "notes_on_the_results": {"notes": ["By their coarse meshes of k-points, the list's energies can be several meV off.", "This is the lowest state found from ten collinear starts. The list's distances and energies, per Mn, are from rougher runs with fewer k-points, on the structure relaxed from parallel spins. With the two compared states relaxed and with the full k-points, the best other state lies 8.0 meV per Mn higher. The list leaves out further states, from +39 up."]}}